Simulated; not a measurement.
{"formula": "CdSiAsP", "space_group": "Cc", "property": "second-order optical susceptibility", "method": {"name": "r²SCAN perturbation theory to third order, for the electrons at low frequency with the ions held", "program": "The DFT code, with our own scripts for the figures over directions", "known_error": "In our tests on CdTe, ZnGeP₂, GaAs and ZnO, whose gaps in r²SCAN are under 1.5 eV, the largest entries were 1.2, 1.2, 1.35 and 3.2 times those measured with infrared light (ZnO's by Zu et al., arXiv:2304.14532), and a smaller entry was far rougher."}, "notes": ["The response has local fields but no excitons, and keeps r²SCAN's own gap, which is about 1.5 eV on its k-mesh, though a mesh can miss the band edges.", "d is half of χ⁽²⁾, in Voigt's notation with x along a, y along b and z normal to both. Symmetry, and Kleinman's at low frequency, gives the entries that aren't listed, and all change sign in the inverted crystal.", "A powder's d is Kurtz and Perry's root mean square over orientations, which ignores phase matching. The largest d is a size, without its sign.", "The remaining notes are on the crystal's structure and ground state.", "The gap in r²SCAN is typically 20 to 30% too narrow, by our tests."], "values": {"powder_d_pm_per_V": 81.5, "largest_d_with_pump_and_harmonic_polarised_alike_pm_per_V": 115, "light_polarised_for_that_d": "at θ = 53° from z and φ = 0° from x", "d_pm_per_V": {"d31": -96.4, "d32": 96.1, "d13": -7.3, "d11": 3.95, "d12": -1.68, "d33": 0.04}, "refractive_indices_for_light_polarised": {"at θ = 17° from z and φ = 180° from x": 3.201, "along b": 3.246, "at θ = 73° from z and φ = 0° from x": 3.25}, "miller_ratio_pm_per_V": 0.097}, "structure": {"cell": {"a": 8.217, "b": 8.213, "c": 6.694, "beta": 127.05}, "sites": [["Cd", "4a", 0, 0.1332, 0], ["Si", "4a", 0.0128, 0.38, 0.5], ["As", "4a", 0.1545, 0.1443, 0.7493], ["P", "4a", 0.1121, 0.3991, 0.251]], "relaxed_in": "r²SCAN", "starting_structure": "a calculated one from the Open Quantum Materials Database"}, "ground_state": {"method": "r²SCAN", "program": "dft", "energy_above_hull_meV_per_atom": 3, "magnetic_order": "none"}, "notes_on_the_results": {"notes": ["Miller's ratio is the powder's d over the cube of the mean linear susceptibility. The run bounds its own numerical error at 0.02 pm/V in an entry of d."]}, "run_times": {"this_property": ["r²SCAN DFPT Raman tensors and χ⁽²⁾ with their ground state (8 atoms, 4×4×4 k-mesh, 294-point k-mesh for the density and further k-points of its own for the field's response): 10 min on 16 vCPUs (AMD EPYC)."]}}